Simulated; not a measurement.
{"formula": "MnGeO3", "space_group": "R-3", "property": "phonon spectrum", "method": {"name": "harmonic phonons by finite displacements in r²SCAN+U", "program": "The DFT code for the forces and phonopy 4.13 for the interpolation, with our own scripts for the force constants and sums", "known_error": "In our tests of r²SCAN on magnetic insulators, mostly with a U, the highest optical frequency at Γ, without any longitudinal shift, was typically 1% from the measured one and at worst 35% (17 crystals), and the entropy, which lacks the spins' part, up to 22% too low (4)."}, "notes": ["The force constants are from frozen waves at 8 distinct wavevectors, on a superlattice that is at least 15 Å across.", "The LO–TO splitting is from Born charges and ε∞ found by perturbation theory with PBEsol+U, on the crystal as relaxed in PBEsol+U, with a U of 3.9 eV on Mn, so the longitudinal modes and the highest frequency are less sure than the rest.", "The sums over the modes are given whether or not the crystal survives to each temperature, and leave out anharmonicity, thermal expansion and the spins' part.", "An instability between the calculated wavevectors could be missed, as could a weak one to a uniform strain.", "The Debye temperature is that of a Debye spectrum with the same mean frequency, and can lie far from the usual one, which rests on the sound waves.", "The dispersion's lines are in the reciprocal axes of the conventional cell, and run from Γ up to the wave that doubles the primitive cell. A point with * is interpolated, which is least sure for the lowest branches, and can make a real mode imaginary. At ζ = 0 the longitudinal modes have their shift for that direction.", "Wavevectors q are in the reciprocal axes of the conventional cell.", "The remaining notes are on the crystal's structure and ground state.", "The measured crystal that matches it was made under high pressure, and may be only metastable at normal pressure.", "In our tests on oxides of divalent Mn or Ni, the gap in r²SCAN with a U was mostly too narrow, by up to 1.8 eV.", "r²SCAN+U can choose the wrong magnetic order, or give one to a crystal that really has none."], "structure": {"cell": {"a": 5.021, "c": 14.395}, "sites": [["Mn", "6c", 0, 0, 0.1363], ["Ge", "6c", 0, 0, 0.3427], ["O", "18f", 0.0128, 0.3824, 0.9261]], "relaxed_in": "r²SCAN+U (U = 1.7 eV on Mn)", "starting_structure": "a measured one from the Crystallography Open Database"}, "values": {"has_imaginary_modes": false, "highest_frequency_cm-1": 707, "optical_frequencies_at_gamma_cm-1": [160, 198, 198, 205, 205, 205, 220, 290, 290, 333, 333, 346, 346, 398, 410, 439, 439, 464, 464, 506, 552, 552, 586, 647, 684, 684, 699], "frequencies_at_zone_boundary_cm-1": {"q = (0, 0, 3/2)": [78, 78, 145, 145, 149, 186, 197, 236, 236, 256, 293, 293, 336, 336, 351, 351, 391, 408, 448, 448, 453, 453, 567, 567, 588, 635, 676, 676, 697, 706], "q = (1/2, 0, 1/2)": [103, 117, 118, 143, 159, 178, 207, 210, 225, 264, 288, 303, 314, 346, 349, 353, 376, 417, 451, 462, 479, 504, 537, 567, 576, 604, 678, 690, 691, 698], "q = (0, 1/2, 1)": [111, 128, 135, 143, 158, 174, 183, 208, 229, 249, 289, 292, 321, 349, 354, 368, 387, 397, 440, 464, 509, 512, 546, 570, 596, 617, 623, 688, 692, 702]}, "dispersion_cm-1": {"(ζ, 0, 0)": {"ζ = 0": [0, 0, 0, 160, 198, 198, 205, 205, 213, 220, 290, 290, 333, 346, 346, 375, 398, 410, 439, 439, 464, 506, 545, 552, 586, 647, 676, 684, 684, 699], "ζ = 3/4": [82, 110, 138, 149, 165, 181, 193, 212, 224, 241, 291, 298, 336, 340, 358, 369, 372, 401, 445, 454, 488, 504, 547, 564, 596, 608, 661, 684, 697, 703], "ζ = 3/2": [111, 128, 135, 143, 158, 174, 183, 208, 229, 249, 289, 292, 321, 349, 354, 368, 387, 397, 440, 464, 509, 512, 546, 570, 596, 617, 623, 688, 692, 702]}, "(ζ, ζ, 0)": {"ζ = 0": [0, 0, 0, 160, 198, 198, 205, 205, 213, 220, 290, 290, 333, 346, 346, 375, 398, 410, 439, 439, 464, 506, 545, 552, 586, 647, 676, 684, 684, 699], "ζ = 1/3*": [107, 132, 144, 148, 156, 160, 190, 198, 209, 277, 288, 303, 330, 337, 352, 366, 375, 413, 429, 479, 487, 506, 544, 557, 584, 617, 647, 690, 696, 699], "ζ = 1/2": [111, 128, 135, 143, 158, 174, 183, 208, 229, 249, 289, 292, 321, 349, 354, 368, 387, 397, 440, 464, 509, 512, 546, 570, 596, 617, 623, 688, 692, 702]}, "(0, 0, ζ)": {"ζ = 0": [0, 0, 0, 160, 198, 198, 205, 205, 220, 287, 290, 290, 333, 333, 346, 346, 398, 411, 439, 439, 464, 464, 552, 552, 586, 631, 684, 684, 691, 699], "ζ = 3/4*": [51, 51, 114, 158, 167, 167, 212, 227, 227, 274, 291, 291, 336, 336, 349, 349, 397, 407, 439, 439, 463, 463, 558, 558, 586, 633, 680, 680, 697, 701], "ζ = 3/2": [78, 78, 145, 145, 149, 186, 197, 236, 236, 256, 293, 293, 336, 336, 351, 351, 391, 408, 448, 448, 453, 453, 567, 567, 588, 635, 676, 676, 697, 706]}}, "density_of_states": {"bin_width_cm-1": 40, "percent_of_modes": [0, 1, 4, 9, 8, 8, 2, 7, 9, 8, 4, 5, 6, 5, 6, 4, 3, 10]}, "mean_frequency_cm-1": 380, "mean_frequency_by_element_cm-1": {"Mn": 192, "Ge": 281, "O": 476}, "debye_temperature_of_the_mean_frequency_K": 729, "widest_gap_cm-1": 9, "branch_groups": [{"branches": 18, "range_cm-1": [0, 419], "kinetic_energy_percent": {"O": 38, "Mn": 33, "Ge": 29}}, {"branches": 12, "range_cm-1": [428, 707], "kinetic_energy_percent": {"O": 92}}], "zero_point_energy_meV_per_atom": 70.7, "vibrational_free_energy_meV_per_atom": {"50 K": 71, "100 K": 70, "200 K": 62, "298 K": 48, "600 K": -31, "1000 K": -191}, "vibrational_entropy_J_per_K_mol_atoms": {"50 K": 0.7, "100 K": 3.5, "200 K": 10.7, "298 K": 17.3, "600 K": 32.0, "1000 K": 44.1}, "isochoric_heat_capacity_J_per_K_mol_atoms": {"50 K": 2.0, "100 K": 6.6, "200 K": 14.3, "298 K": 18.6, "600 K": 23.0, "1000 K": 24.2}, "isochoric_specific_heat_at_298_K_J_per_g_K": 0.529, "mean_on_site_force_constant_N_per_m": {"Mn": 143, "Ge": 424, "O": 237}, "rms_displacement_along_one_axis_at_298_K_Å": {"Mn": 0.077, "Ge": 0.059, "O": 0.072}, "rms_displacement_along_one_axis_at_0_K_Å": {"Mn": 0.043, "Ge": 0.033, "O": 0.052}, "rms_displacement_by_axis_at_298_K_Å": {"Mn": {"c": 0.078, "perpendicular to c": 0.076}, "Ge": {"c": 0.064, "perpendicular to c": 0.056}, "O": {"c": 0.076, "perpendicular to c": 0.07}}}, "measured": ["Measured on MnGeO3 (orthopyroxene (enstatite type), Pbca): Debye temperature 230 K (calorimetric, from heat capacity between 15.6 and 29 K)."], "ground_state": {"method": "r²SCAN+U", "program": "dft", "energy_above_hull_meV_per_atom": 0, "magnetic_order": "antiferromagnetic"}, "notes_on_the_results": {"notes": ["The optical frequencies at Γ are without the shift of the longitudinal modes, which takes none above the highest.", "The zone's boundary is listed only where a wave doubles the cell. The softest mode there has 55% of its kinetic energy on Ge, 28% on O and 17% on Mn, and moves the atoms mostly perpendicular to c. Ge moves furthest.", "The forces are those of its calculated antiferromagnetic order at 0 K."]}, "run_times": {"this_property": ["r²SCAN+U single point (10 atoms, 256 k-points, spin-polarised): 41 s on 4 vCPUs (Intel Xeon).", "r²SCAN+U single point, 107 runs (spin-polarised): from 8 s (10 atoms, 256 k-points) to 2.6 min (40 atoms, 64 k-points) on 16 vCPUs, summing to 2.1 h.", "PBEsol+U single point, 2 runs (10 atoms, spin-polarised): 9 s (98 k-points) and 25 s (432 k-points) on 4 vCPUs (AMD EPYC).", "PBEsol+U relaxation (10 atoms, 98 k-points, spin-polarised, 5 steps): 15 s on 4 vCPUs (AMD EPYC).", "PBEsol+U single point with band energies (10 atoms, 432 k-points, bands at 91 k-points, spin-polarised): 16 s on 16 vCPUs (AMD EPYC).", "PBEsol+U single point with band energies, 2 runs (10 atoms, 432 k-points, spin-polarised): 22 s (bands at 10 k-points) and 26 s (bands at 7 k-points) on 4 vCPUs (AMD EPYC).", "PBEsol+U DFPT permittivity and Born charges with their ground state (10 atoms, 162 k-points, 648-point k-mesh for the field's response in a reduced basis, 1,944-point k-mesh for the sum of the electric susceptibility, spin-polarised): 2.9 min on 16 vCPUs (AMD EPYC).", "phonopy, phonon spectrum and thermal properties from given force constants (10 atoms): 4 s on 4 vCPUs (AMD EPYC).", "phonopy, phonon density of states from given force constants (10 atoms): 3 s on 4 vCPUs (AMD EPYC).", "phonopy, phonon dispersion from given force constants (10 atoms): 1 s on 4 vCPUs (AMD EPYC).", "Together these used 34 vCPU-hours."]}}